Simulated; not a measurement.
{"formula": "FeSi", "space_group": "Pm-3m", "property": "pair of antisites", "of": {"defect": "Fe and Si on each other's sites", "charge": 0}, "method": {"name": "r²SCAN supercell, relaxed in a fixed cell", "program": "dft", "known_error": "It wasn't checked against measurement; in seven tests a larger cell changed it by up to 0.34 eV, and may change it by more where the two atoms aren't neighbours or leave their sites."}, "notes": ["Those differ slightly, which adds to the error of any difference between the runs, and can by itself fail a check.", "Two nearby atoms of unlike elements, from among Fe and Si, were exchanged in a supercell of 64 atoms that repeats every 9.4 Å, and all atoms were relaxed in the fixed cell.", "The remaining notes are on the crystal's structure and ground state.", "r²SCAN puts the magnetic metals Cr, Fe and Co too low in energy beside many of their compounds, so one that has been made can seem unstable, most of all where that element is among its competing phases."], "structure": {"cell": {"a": 2.727}, "sites": [["Fe", "1a", 0, 0, 0], ["Si", "1b", 0.5, 0.5, 0.5]], "relaxed_in": "r²SCAN", "starting_structure": "a calculated one from the Materials Cloud three-dimensional crystals database, as copied in the data set Massive Atomic Diversity"}, "values": {"energy_to_exchange_two_nearby_atoms_eV": 3.96}, "ground_state": {"method": "r²SCAN", "program": "dft", "energy_above_hull_meV_per_atom": 7, "magnetic_order": "none"}, "notes_on_the_results": {"notes": ["The pair is Fe–Si (2.36 Å), whose exchange takes 3.96 eV.", "The mean distance to the atoms that were nearest to each site goes from 2.36 to 2.38 Å with Si on Fe's site (7 Si and 1 Fe, which end at 2.12 to 2.44 Å) and from 2.36 to 2.51 Å with Fe on Si's site (1 Si and 7 Fe, which end at 2.12 to 2.83 Å).", "The exchanged atoms' moments: Fe +1.3 μB, against +0.0 on its own site. Each is counted in a sphere whose size follows the atom's shortest bond, so part of a change can come from that. It has a moment of 1.67 μB.", "A learned potential (PET-OMat) gave DFT its first guess, and found no other low minimum by pushing the atoms around this pair, leaving aside any in which it goes back.", "The remaining notes are on the crystal's structure and ground state.", "The crystal lies 7 meV per atom above another structure of this formula, one from the Materials Project in space group P2_13."]}, "run_times": {"this_property": ["The learned potential PET-OMat, relaxations of a supercell with an antisite pair (64 atoms, 1 defect position): 27 s on 16 vCPUs (AMD EPYC).", "r²SCAN relaxation in a fixed cell (64 atoms, 3×3×3 k-mesh, 7 steps): 4 s on one H100 GPU.", "r²SCAN relaxation in a fixed cell, 2 runs (64 atoms, 3×3×3 k-mesh): 31 s (4 steps) and 70 s (spin-polarised, 5 steps) on 16 vCPUs (AMD EPYC).", "r²SCAN single point, 3 runs: from 3 s (2 atoms, 864 k-points) to 2.7 min (64 atoms, 3×3×3 k-mesh, spin-polarised) on 4 vCPUs, summing to 2.8 min.", "r²SCAN single point (64 atoms, 6×6×6 k-mesh, spin-polarised): 4.2 min on 16 vCPUs (AMD EPYC).", "r²SCAN single point (64 atoms, 3×3×3 k-mesh, spin-polarised): 25 s on one H100 GPU.", "Together these used 1.9 vCPU-hours and 29 s of an H100.", "Its runs, timed or not, include those on the perfect crystal."]}}